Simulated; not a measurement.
{"formula": "BaMgCdCl6", "space_group": "P-31c", "property": "orbital make-up of the electronic states", "method": {"name": "r²SCAN+rVV10, with Löwdin's projections of the states", "program": "our DFT code", "known_error": "In our tests on 61 crystals, our DFT code and VASP agreed within 0.05 eV on a centre and 1 point on a share nine times in ten, but another choice of orbitals often changes a share by 10 to 60% of itself, and typically moves a centre by 0.1 eV, or by 0.3 for an early metal's d and 0.7 for a metal's p."}, "notes": ["Our DFT code projects the states on free atoms' orbitals, made orthogonal by Löwdin's method, and our own script averages over energy, so counts and shares are approximate.", "A shell's centre is the mean energy of the middle 80% of its filled states, over all its element's atoms, and its marks are the means around their 10% and 90% points. Its count includes its share of the bonds, so a formally empty shell has one too.", "In our tests against measurement (in arXiv:1505.05245 and arXiv:2007.11150), r²SCAN put the d states of Zn and Cd 1.6 to 3.2 eV too high.", "Energies are from the valence-band top, and states are counted down to −17 eV. A shell may have gaps between its marks, so its centre is a mean and needn't be a level. Weight in a distant band can pull a mark far out, and the centre too.", "The shares of the highest filled and the lowest empty state are means over any states that are degenerate with them. Those within 0.3 eV can differ, since a flatter band nearby can outweigh that state.", "The empty d shell of Ba is projected on for the shares, and not for the counts.", "The d shell of Ba is wide enough to take in part of the neighbours' states, so its weight in the filled states can be too high.", "These states are calculated without spin–orbit coupling, which would split Ba 5p.", "The remaining notes are on the crystal's structure and ground state.", "The gap of a halide in r²SCAN+rVV10 is typically 25 to 35% too narrow, by our tests."], "caution": "Some of these results are doubtful; see the notes after them.", "structure": {"cell": {"a": 6.657, "c": 13.11}, "sites": [["Ba", "2b", 0, 0, 0], ["Mg", "2c", "1/3", "2/3", 0.25], ["Cd", "2d", "2/3", "1/3", 0.25], ["Cl", "12i", 0.0133, 0.3775, 0.1385]], "relaxed_in": "r²SCAN+rVV10", "starting_structure": "a calculated one from the Alexandria database"}, "values": {"filled_shells": {"Ba 5p": {"electrons_per_atom": 6.0, "centre_eV": -10.53, "lower_mark_eV": -10.9, "upper_mark_eV": -10.5}, "Cd 4d": {"electrons_per_atom": 10.0, "centre_eV": -6.21, "lower_mark_eV": -6.3, "upper_mark_eV": -5.7}, "Cl 3p": {"electrons_per_atom": 5.8, "centre_eV": -1.19, "lower_mark_eV": -2.7, "upper_mark_eV": -0.2}}, "shares_within_0.3_eV_of_the_valence_band_top_percent": {"Cl 3p": 95, "Cd 4d": 3, "Ba 5d": 1, "the rest": 1}, "shares_within_0.3_eV_of_the_conduction_band_bottom_percent": {"Cl 3p": 14, "Ba 5d": 2, "the rest": 84}, "shares_of_the_highest_filled_state_percent": {"Cl 3p": 95, "Cd 4d": 4, "the rest": 1}, "shares_of_the_lowest_empty_state_percent": {"Cl 3p": 10, "Ba 5d": 1, "the rest": 89}}, "ground_state": {"method": "r²SCAN+rVV10", "program": "our DFT code", "energy_above_hull_meV_per_atom": 41, "magnetic_order": "none"}, "notes_on_the_results": {"notes": ["The highest energy at which Ba 5p holds most of the states is −10.44 eV, and the next band begins 4.10 eV above that.", "The rest of the states lies in shells that aren't named, such as most elements' outer s, or in no orbital, as between the atoms. At the conduction-band bottom it is so large that the named shells are a poor description. Most metals' empty p shells aren't projected on, so their neighbours' counts and shares take in part of that weight."]}, "run_times": {"this_property": ["Our DFT code, r²SCAN+rVV10 single point with density of states, 2 runs (18 atoms, 75 k-points, 500-point k-mesh for the density of states): 29 to 43 s each on 16 vCPUs (Intel Xeon).", "Of these, the runs added for the analysis of the shells (methods run: r²SCAN+rVV10) used 11 vCPU-minutes.", "Of these, the runs added for the analysis of the band edges (methods run: r²SCAN+rVV10) used 7.7 vCPU-minutes.", "A calculation may also rest on runs that weren't added for it."]}}